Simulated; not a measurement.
{"material": "amorphous Sn₅₁Ga₃₅W₁₄ oxide", "family": "amorphous oxide semiconductors", "design": {"base": "Sn", "second": "Ga", "second_percent": 35, "third": "W", "third_percent": 14, "fourth": null, "fourth_percent": 0}, "nominal_atomic_percent": {"Ga": 11.8, "O": 66.27, "Sn": 17.2, "W": 4.72}, "method": "One cell of this glass, which learned potentials quenched from the melt and DFT then relaxed. One cell's values scatter about the glass's. Springs kept the hot anions from pairing. So fast a quench leaves more disorder than a real glass has, and the composition may really crystallise or unmix. VASP then calculated the cells in r²SCAN+rVV10 at one k-point, without spin. A cell counts as relaxed if no force is over 0.15 eV/Å. A learned potential proposes how the ions follow a strain or a field, and directions in which it slides are pinned. That can leave one cell's modulus a fifth too high. The moduli are Voigt's averages, an upper bound. Neighbours are counted within 1.32 times the cation's usual distance to its three nearest anions, and their means are over the cations. The mean bond length averages each kind of bond's median. The formation energy is from the elements' crystals and molecules, whose runs had their own cutoff and k-meshes, with no correction. The electrons' responses are plain r²SCAN's. The spectrum is of independent electrons on a finer mesh, with the empty bands raised by HSE06's shift. Tauc's line is fitted where α is 30,000 to 200,000 per cm, and no gap is given where it ends well below the cells' lowest transitions. The index is at 633 nm, from ε∞ in a finite field, with that spectrum's dispersion.", "check_against_measurements": {"summary": "Against measurements on dense films and bulk glasses of oxides and oxynitrides, this method's mean error, and its root-mean-square error in a change, were: density 1% low and 5% (45 cases); Young's modulus 18% low and 21% (29 cases); index 1% high and 3% (34 cases); dielectric constant κ 3% low and 37% (76 cases); Tauc gap 13% low and 23% (31 cases, and 1 with no value). Over amorphous materials of all sorts, they were 1% high and 2% for 50 bond lengths, and 1% high and 13% for 53 coordination numbers. No formation energy or thermal conductivity was compared.", "properties": {"density": {"bar": "met", "least_change_taken_as_resolved": "12%"}, "Young's modulus": {"bar": "missed, with an error in a change of 21% (23% among films), against a bar of 11% and 64% for predicting no change", "least_change_taken_as_resolved": "26%"}, "refractive index": {"bar": "missed, with an error in a change of 4.1% among films, against a bar of 3.5% and 19% for predicting no change", "least_change_taken_as_resolved": "7%"}, "dielectric constant κ": {"bar": "missed, with an error in a change of 37% (45% among films), against a bar of 15% and 90% for predicting no change", "least_change_taken_as_resolved": "57%"}, "mean bond length": {"bar": "missed, with an error in a change of 2.7% among films, against a bar of 2% and 22% for predicting no change", "least_change_taken_as_resolved": "4%"}, "mean coordination number": {"bar": "missed, with an error in a change of 13% (15% among films), against a bar of 10% and 69% for predicting no change", "least_change_taken_as_resolved": "17%"}}}, "atoms_in_the_cell": {"Ga": 12, "O": 69, "Sn": 18, "W": 5}, "density_g_per_cm3": 6.417, "youngs_modulus_gpa": 101.874, "mean_coordination": 5.571, "mean_bond_length_angstrom": 1.992, "formation_energy_ev_per_atom": -1.898, "bulk_modulus_gpa": 109.994, "shear_modulus_gpa": 37.854, "failures": [], "structure_from_the_learned_potential": {"cubic_cell_side_angstrom": 10.926, "positions_angstrom": {"Ga": [[5.431, 3.34, 5.751], [8.969, 2.975, 9.63], [1.03, 4.795, 10.202], [7.444, 6.432, 2.707], [4.46, 6.001, 4.607], [10.081, 4.685, 2.41], [3.365, 2.243, 10.327], [1.618, 4.218, 5.112], [9.804, 9.698, 5.9], [1.469, 10.856, 1.202], [1.432, 2.703, 2.089], [0.475, 1.399, 6.629]], "O": [[6.47, 2.426, 2.496], [4.958, 9.622, 8.621], [1.595, 4.239, 7.12], [6.457, 7.032, 7.879], [2.667, 8.45, 7.509], [8.425, 9.431, 10.068], [2.753, 5.474, 4.063], [0.807, 4.029, 3.344], [0.727, 0.873, 8.45], [4.861, 7.732, 10.838], [9.48, 9.157, 1.591], [2.601, 8.277, 4.642], [6.117, 6.962, 4.16], [6.274, 1.04, 9.547], [5.268, 1.776, 4.81], [0.646, 10.526, 6.1], [10.808, 9.047, 8.554], [10.663, 3.672, 9.313], [3.124, 2.573, 3.048], [9.268, 2.929, 2.553], [7.851, 3.145, 8.19], [3.523, 4.825, 1.429], [8.554, 1.526, 4.632], [5.416, 4.428, 4.155], [4.846, 2.538, 0.57], [0.487, 6.091, 8.828], [6.2, 5.188, 1.894], [0.475, 1.097, 2.405], [10.922, 5.252, 5.581], [4.121, 2.264, 8.414], [9.286, 0.065, 7.161], [2.266, 9.07, 10.323], [5.683, 5.08, 10.016], [9.828, 10.186, 4.048], [8.087, 8.607, 6.039], [3.139, 7.413, 2.222], [5.456, 4.237, 7.409], [0.609, 4.309, 1.044], [1.98, 1.764, 0.545], [8.409, 5.214, 9.597], [3.787, 0.435, 9.908], [2.794, 4.044, 9.729], [8.774, 5.641, 1.454], [7.086, 10.108, 3.97], [3.456, 6.405, 8.784], [1.435, 2.189, 5.282], [5.269, 8.934, 5.968], [3.54, 0.35, 6.76], [7.818, 2.986, 0.156], [3.536, 3.522, 5.868], [8.513, 7.632, 3.738], [1.927, 6.348, 0.084], [4.951, 9.028, 3.289], [10.073, 2.682, 6.779], [2.883, 10.693, 4.223], [8.191, 0.393, 1.465], [9.121, 1.103, 9.544], [4.076, 6.238, 6.358], [6.342, 0.866, 7.036], [7.311, 3.415, 5.771], [1.21, 9.326, 2.414], [10.609, 8.062, 5.28], [3.291, 10.291, 1.524], [7.203, 7.804, 1.266], [8.549, 5.095, 3.911], [6.086, 10.309, 0.653], [8.816, 5.652, 7.018], [0.068, 6.534, 2.777], [0.134, 10.636, 10.818]], "Sn": [[7.072, 5.177, 8.112], [1.872, 5.796, 2.23], [3.993, 5.975, 10.719], [4.664, 7.753, 7.613], [7.72, 3.224, 3.844], [9.508, 0.893, 2.955], [4.199, 9.565, 10.689], [2.453, 9.735, 6.013], [10.502, 8.477, 3.179], [10.575, 4.625, 7.497], [4.78, 3.56, 2.392], [7.31, 4.948, 0.269], [3.471, 4.518, 7.721], [3.337, 1.595, 4.9], [1.497, 7.79, 9.097], [9.348, 6.467, 5.268], [6.569, 1.434, 0.614], [8.19, 1.769, 6.719]], "W": [[10.395, 10.762, 9.193], [7.871, 9.395, 0.788], [5.017, 0.647, 8.278], [6.696, 8.701, 4.86], [3.232, 9.032, 3.037]]}}, "structure_relaxed_by_dft": {"cubic_cell_side_angstrom": 10.894, "positions_angstrom": {"Ga": [[5.418, 3.341, 5.725], [8.948, 2.963, 9.625], [1.029, 4.784, 10.173], [7.401, 6.405, 2.722], [4.432, 6.006, 4.583], [10.048, 4.657, 2.41], [3.344, 2.243, 10.28], [1.616, 4.184, 5.102], [9.779, 9.658, 5.921], [1.465, 10.818, 1.173], [1.413, 2.683, 2.084], [0.495, 1.399, 6.634]], "O": [[6.448, 2.408, 2.478], [4.961, 9.599, 8.591], [1.589, 4.177, 7.129], [6.452, 7.021, 7.81], [2.655, 8.434, 7.499], [8.4, 9.388, 10.03], [2.727, 5.445, 4.045], [0.773, 3.99, 3.351], [0.721, 0.871, 8.459], [4.864, 7.71, 10.791], [9.449, 9.118, 1.603], [2.597, 8.242, 4.619], [6.098, 6.939, 4.161], [6.263, 1.039, 9.507], [5.265, 1.772, 4.761], [0.652, 10.486, 6.108], [10.771, 9.005, 8.501], [10.637, 3.655, 9.303], [3.111, 2.551, 3.026], [9.235, 2.897, 2.537], [7.829, 3.15, 8.179], [3.499, 4.804, 1.421], [8.533, 1.505, 4.638], [5.398, 4.423, 4.129], [4.823, 2.526, 0.56], [0.485, 6.078, 8.79], [6.159, 5.177, 1.875], [0.471, 1.067, 2.401], [0.019, 5.234, 5.575], [4.104, 2.281, 8.383], [9.26, 0.068, 7.184], [2.27, 9.049, 10.304], [5.679, 5.076, 9.973], [9.824, 10.155, 4.066], [8.045, 8.663, 6.04], [3.162, 7.378, 2.214], [5.444, 4.245, 7.377], [0.606, 4.297, 1.046], [1.953, 1.753, 0.523], [8.406, 5.241, 9.569], [3.763, 0.434, 9.853], [2.788, 4.049, 9.714], [8.754, 5.645, 1.461], [7.097, 10.089, 3.904], [3.455, 6.386, 8.76], [1.431, 2.166, 5.256], [5.232, 8.92, 5.929], [3.539, 0.352, 6.733], [7.778, 3.006, 0.166], [3.52, 3.504, 5.838], [8.47, 7.62, 3.76], [1.905, 6.352, 0.09], [4.958, 9.015, 3.283], [10.047, 2.679, 6.763], [2.862, 10.655, 4.194], [8.17, 0.384, 1.453], [9.076, 1.101, 9.552], [4.031, 6.223, 6.337], [6.32, 0.889, 6.989], [7.302, 3.413, 5.753], [1.221, 9.273, 2.385], [10.585, 8.023, 5.29], [3.302, 10.272, 1.518], [7.163, 7.774, 1.281], [8.521, 5.066, 3.903], [6.065, 10.279, 0.65], [8.787, 5.634, 6.987], [0.06, 6.514, 2.797], [0.113, 10.56, 10.785]], "Sn": [[7.058, 5.171, 8.093], [1.861, 5.79, 2.221], [3.985, 5.958, 10.692], [4.653, 7.733, 7.581], [7.692, 3.193, 3.83], [9.476, 0.872, 2.955], [4.203, 9.544, 10.65], [2.458, 9.697, 5.99], [10.486, 8.456, 3.186], [10.543, 4.611, 7.491], [4.759, 3.543, 2.378], [7.299, 4.974, 0.265], [3.464, 4.498, 7.704], [3.336, 1.581, 4.874], [1.477, 7.782, 9.077], [9.346, 6.419, 5.237], [6.553, 1.437, 0.6], [8.171, 1.772, 6.713]], "W": [[10.331, 10.721, 9.16], [7.84, 9.361, 0.787], [5.0, 0.651, 8.236], [6.685, 8.7, 4.825], [3.236, 9.013, 3.015]]}}, "run_times": ["melt and quench on the learned potential PET-MAD-S 1.6 (with VASP's single points, to correct its pressure), 6 runs (100 to 104 atoms): 2,630 to 3,779 s each on 16 vCPUs (AMD EPYC, Intel Xeon).", "r²SCAN+rVV10 relaxation in VASP, 6 runs (100 to 104 atoms): 946 to 6,998 s each on 16 vCPUs (AMD EPYC).", "r²SCAN response to a field in VASP, 4 runs (100 to 101 atoms): 2,288 to 3,922 s each on 16 vCPUs (AMD EPYC).", "r²SCAN response to a field in VASP (again, by damped steps, as the Born charges had missed their sum rule) (101 atoms): 6,063 s on 16 vCPUs (AMD EPYC).", "r²SCAN+rVV10 force constants in VASP, 4 runs (100 to 101 atoms): 1,509 to 1,941 s each on 16 vCPUs (AMD EPYC, Intel Xeon).", "r²SCAN+rVV10 elastic constants in VASP, 6 runs (100 to 104 atoms): 2,338 to 3,272 s each on 16 vCPUs (AMD EPYC).", "HSE06 levels in VASP, 4 runs (100 to 101 atoms): 168 to 456 s each on 16 vCPUs (AMD EPYC).", "r²SCAN optical spectrum in VASP, 4 runs (100 to 101 atoms): 1,250 to 2,076 s each on 16 vCPUs (AMD EPYC)."]}